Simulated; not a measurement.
{"formula": "ErAgSi", "space_group": "P-62m", "property": "Seebeck coefficient against doping and temperature", "of": {"carriers": "holes"}, "method": {"name": "Boltzmann equation at a constant relaxation time, on HSE06's bands without spin–orbit coupling, as our own script fitted them to its levels and r²SCAN's", "program": "Our DFT code and BoltzTraP2 26.3.1", "known_error": "In our tests on five undoped semimetals at 300 K, it had the wrong sign in two, and missed the measured coefficients by 8 to 79 μV/K, while it gave another, Fe₂VAl, a false gap of about 1 eV. In later tests with our DFT code on ScAs and WSi₂, whose bands overlap by over 1 eV, it had the right signs, and missed their small coefficients by up to 7 μV/K. Our only test on a doped crystal whose bands overlap by over 0.1 eV in r²SCAN was Cu₃SbSe₄, which is really a semiconductor, and there it missed measured coefficients by up to 370 μV/K. Those tests were with spin–orbit coupling."}, "notes": ["BoltzTraP2 interpolated the bands from 505 k-points that symmetry leaves distinct, and misses further points near the edges by about 3 meV.", "Each mass is that of one parabolic band with as many holes and the same conductivity or Seebeck coefficient. Those are of the holes alone, and count the undoped crystal's own among them.", "The values without an axis are for grains of all orientations side by side.", "While one sign of carrier conducts, the coefficient depends on how the relaxation time changes with energy, and not on its length. The second set of values has scattering in proportion to the density of states, which in doped crystals missed measurements by more, nearly always falling short, and sometimes had the wrong sign. Among undoped semimetals it had the measured sign in CoSi, NbP, NbAs, TaAs and ScAs, but on r²SCAN's bands not in Fe₂VAl.", "Doping only moves the Fermi level in the static crystal's bands, which is crude at 10²¹ per cm³. Phonon drag and polarons are left out, and whether the crystal can be so doped or so heated isn't calculated.", "The remaining notes are on the crystal's structure and ground state.", "Er is calculated as trivalent, with its 4f electrons held in the core, so their moment and levels are left out. Its PAW file is pslibrary's, regenerated with an added f projector that was set by agreement with VASP."], "caution": "Some of these results are doubtful; see the notes after them.", "structure": {"cell": {"a": 6.975, "c": 4.144}, "sites": [["Er", "3f", 0.4179, 0, 0], ["Ag", "3g", 0.7489, 0, 0.5], ["Si", "1a", 0, 0, 0], ["Si", "2d", "1/3", "2/3", 0.5]], "relaxed_in": "r²SCAN", "starting_structure": "a calculated one from the Materials Project"}, "values": {"net_doping_per_cm3": [1e+18, 1e+19, 1e+20, 1e+21], "seebeck_coefficient_microvolt_per_K": {"300 K": [-18, -18, -16, 36], "600 K": [-19, -19, -13, 49], "900 K": [-13, -13, -6, 55]}, "seebeck_coefficient_with_scattering_by_density_of_states_microvolt_per_K": {"300 K": [-26, -26, -23, 38], "600 K": [-33, -33, -28, 37], "900 K": [-29, -29, -25, 26]}, "seebeck_coefficient_by_axis_microvolt_per_K": {"a": {"300 K": [-5, -5, -2, 40], "600 K": [-1, 0, 7, 59], "900 K": [8, 9, 17, 70]}, "c": {"300 K": [-26, -26, -25, 33], "600 K": [-30, -30, -26, 41], "900 K": [-27, -26, -21, 42]}}, "conductivity_over_relaxation_time_1e18_per_ohm_m_s": {"300 K": [41, 40, 39, 52], "600 K": [44, 44, 43, 55], "900 K": [49, 49, 48, 59]}, "conductivity_over_relaxation_time_by_axis_1e18_per_ohm_m_s": {"a": {"300 K": [23, 23, 23, 36], "600 K": [25, 25, 25, 38], "900 K": [29, 29, 29, 41]}, "c": {"300 K": [76, 76, 71, 83], "600 K": [82, 81, 78, 87], "900 K": [90, 90, 87, 95]}}, "undoped_seebeck_coefficient_microvolt_per_K": {"300 K": -18, "600 K": -19, "900 K": -13}, "undoped_seebeck_coefficient_with_scattering_by_density_of_states_microvolt_per_K": {"300 K": -26, "600 K": -33, "900 K": -30}, "undoped_seebeck_coefficient_by_axis_microvolt_per_K": {"a": {"300 K": -5, "600 K": -1, "900 K": 8}, "c": {"300 K": -26, "600 K": -30, "900 K": -27}}, "undoped_conductivity_over_relaxation_time_1e18_per_ohm_m_s": {"300 K": 41, "600 K": 44, "900 K": 49}, "undoped_conductivity_over_relaxation_time_by_axis_1e18_per_ohm_m_s": {"a": {"300 K": 23, "600 K": 25, "900 K": 29}, "c": {"300 K": 76, "600 K": 82, "900 K": 90}}, "undoped_carriers_of_each_sign_per_cm3": {"300 K": 2.2e+20, "600 K": 2.7e+20, "900 K": 3.4e+20}, "fermi_level_below_the_valence_band_top_eV": {"300 K": [0.16, 0.16, 0.18, 0.34], "600 K": [0.16, 0.16, 0.18, 0.34], "900 K": [0.16, 0.16, 0.17, 0.33]}, "conductivity_mass_in_electron_masses": {"300 K": [0.43, 0.43, 0.46, 0.55], "600 K": [0.47, 0.47, 0.49, 0.56], "900 K": [0.51, 0.51, 0.52, 0.57]}, "seebeck_mass_in_electron_masses": {"300 K": [0.75, 0.76, 0.83, 1.4], "600 K": [0.94, 0.94, 0.98, 1.2], "900 K": [1.0, 1.0, 1.1, 1.2]}, "highest_power_factor_over_relaxation_time_1e10_W_per_m_K2_s": {"300 K": 6.8, "600 K": 13, "900 K": 18}, "doping_at_that_power_factor_per_cm3": {"300 K": 1e+21, "600 K": 1e+21, "900 K": 1e+21}, "seebeck_coefficient_at_that_power_factor_microvolt_per_K": {"300 K": 36, "600 K": 49, "900 K": 55}, "overlap_of_these_bands_eV": 0.29}, "ground_state": {"method": "r²SCAN", "program": "our DFT code", "energy_above_hull_meV_per_atom": 0, "magnetic_order_without_4f_moments": "none"}, "notes_on_the_results": {"notes": ["The bands are r²SCAN's, corrected by a fit to HSE06's own levels at 77 k-points. Near the edges the fit misses a point that is left out of it by about 8 meV, on average.", "The bands have an overlap of 0.29 eV, against an overlap of 0.31 eV in r²SCAN. A narrow gap or an overlap can change much with the method, and these results with it. The 4f electrons of Er are held in the core. That leaves out their moments, which would scatter the carriers, and their levels, which may lie in the gap and trap them.", "Within 0.3 eV of their top, the valence bands have maxima at a point near k = (0, 0, 0.1) (2 valleys) and at Γ (one valley, shared by 2 bands, 0.03 eV lower). Here k is in the reciprocal axes of the conventional cell. Valleys with a barrier of under 15 meV between them count as one.", "These bands leave out spin–orbit coupling, which our DFT code can't give with the PAW files that we made to hold 4f in the core. It would change the coefficient wherever it splits or moves a band's edge. In VASP's r²SCAN, the bands have an overlap of 0.32 eV with it, and an overlap of 0.31 eV without.", "If the real crystal has a gap, even HSE06 may leave it too narrow or closed, since the structure was relaxed without one, which can move the bonds that set it.", "The undoped crystal's own electrons and holes change the coefficient by 10 μV/K or more up to 10²⁰ per cm³ at 300 K, up to 10²¹ at 600 K and up to 10²¹ at 900 K, and the second set's often at heavier doping and lower temperature too. Those values, of which some even have their sign reversed, hang on the overlap, and on giving electrons and holes the same relaxation time.", "The undoped values hang on the overlap, and the coefficient above all on the assumption that electrons and holes have the same relaxation time.", "The highest power factor is sought among the dopings of 10¹⁷ to 10²¹ per cm³ that give the coefficient the carriers' own sign, and leave the Fermi level within 0.5 eV of the overlap. At 300, 600 and 900 K it is still rising at one of those limits. At 300, 600 and 900 K its coefficient is under 100 μV/K in size, so the carriers' own conduction of heat would leave a poor thermoelectric.", "The remaining notes are on the crystal's structure and ground state.", "Learned potentials relaxed some other structures of this formula and put them higher, and DFT didn't calculate them, so one may still be lower."]}, "run_times": {"this_property": ["Our DFT code, r²SCAN single point with band energies, 5 runs (9 atoms, 360 k-points): from 18 s (bands at 9 k-points) to 36 s (bands at 41 k-points) on 4 vCPUs (Intel Xeon), summing to 2.3 min.", "Our DFT code, r²SCAN single point with band energies, 3 runs (9 atoms, 360 k-points): from 13 s to 26 s (both of those: bands at 129 k-points) on 16 vCPUs (Intel Xeon), summing to 55 s.", "Gaussian-process model of a hybrid's correction to the bands, 4 runs: 2 to 3 s each on 4 vCPUs (Intel Xeon), summing to 10 s.", "Our DFT code, HSE06 single point with band energies, 3 runs (9 atoms, 45 k-points, light settings): from 1.7 min (bands at 20 k-points) to 4.0 min (bands at 28 k-points) on 16 vCPUs (Intel Xeon), summing to 8.3 min.", "BoltzTraP2, band interpolation and Boltzmann transport (9 atoms, 9 bands, 505 irreducible k-points): 18 s on 4 vCPUs (Intel Xeon).", "BoltzTraP2, band interpolation and search for valleys (9 atoms, 9 bands, 505 irreducible k-points): 16 s on 4 vCPUs (Intel Xeon).", "Together these used 2.7 vCPU-hours."]}}